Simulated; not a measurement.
{"formula": "K2Cu3FeF12", "space_group": "P1", "property": "magnetic ground state among collinear orders", "method": {"name": "r²SCAN+U (U = 3 eV on Cu and 2.5 eV on Fe)", "program": "dft", "known_error": "On oxides and halides with a U in our tests, it told rightly whether a magnet has a net moment or is an antiferromagnet in 158 of 184, missed measured ordered moments by 0.3 μB on average, and gave an order to 10 of 11 that really have none. Its competing phases and elements may have used any of our builds. Put on one zero, their energies agreed within 0.13 meV per atom in nine of ten, but about one magnetic run in fifty ended in another state."}, "notes": ["The moments are spins alone, and a site's is that within a sphere whose radius is about 0.4 of its atom's shortest bond.", "A label such as Cu1 counts that element's sites, in the structure's order.", "In our tests on five chlorides and bromides, the gap in r²SCAN with a U was up to 1.5 eV too narrow. We have tested no fluoride, whose gap may be several eV too narrow.", "Where Cu is beyond divalent, the gap and the moments can be false: r²SCAN with a U gave both to LaCuO₃, whose films are paramagnetic metals (Wang et al., arXiv:2504.07369, 2025).", "With a U, an order of the d orbitals can distort a crystal far more than it really does."], "caution": "Some of these results are doubtful; see the notes after them.", "structure": {"cell": {"a": 6.989, "b": 7.147, "c": 7.191, "alpha": 94.32, "beta": 116.39, "gamma": 116.82}, "sites": [["K", "1a", 0, 0, 0], ["K", "1a", 0.4994, 0.247, 0.7349], ["Cu", "1a", 0.3578, 0.6379, 0.4875], ["Cu", "1a", 0.8617, 0.6381, 0.4858], ["Cu", "1a", 0.8669, 0.1398, 0.4948], ["Fe", "1a", 0.3627, 0.6413, 0.9959], ["F", "1a", 0.1104, 0.2744, 0.4191], ["F", "1a", 0.1155, 0.3327, 0.7928], ["F", "1a", 0.1209, 0.7203, 0.4281], ["F", "1a", 0.1285, 0.7275, 0.8602], ["F", "1a", 0.232, 0.5435, 0.1792], ["F", "1a", 0.4858, 0.7213, 0.8003], ["F", "1a", 0.5977, 0.5523, 0.1234], ["F", "1a", 0.6158, 0.5744, 0.5609], ["F", "1a", 0.6246, 0.9431, 0.1998], ["F", "1a", 0.6397, 0.0014, 0.5865], ["F", "1a", 0.7478, 0.3284, 0.4229], ["F", "1a", 0.9907, 0.9531, 0.5814]], "relaxed_in": "r²SCAN+U (U = 3 eV on Cu and 2.5 eV on Fe)", "starting_structure": "a guess, made by putting other elements into a known structure and scaling its cell"}, "values": {"magnetic_order": "ferrimagnetic", "kind_of_order_is_decided_in_this_method": true, "net_moment_μB_per_formula_unit": 3.0, "magnetisation_T": 0.13, "site_moments_μB": {"Cu1": -0.82, "Cu3": -1.19, "Cu2": 0.78, "Fe": 4.02, "F7": 0.1, "F4": 0.1, "F5": 0.04, "F6": 0.03, "F2": -0.03, "F1": -0.13, "F10": -0.13, "F11": -0.08, "F12": -0.07}, "list_of_orders": [{"order": "Cu opposed to Fe (spins opposed in none of the Cu–Cu pairs at 3.52 Å, all of the Cu–Fe pairs at 3.68 Å and none of the Cu–Cu pairs at 6.09 Å)", "energy_meV_per_magnetic_atom": -56}, {"order": "the ground state's order (spins opposed in 2/3 of the Cu–Cu pairs at 3.52 Å, 2/3 of the Cu–Fe pairs at 3.68 Å and 2/3 of the Cu–Cu pairs at 6.09 Å)", "energy_meV_per_magnetic_atom": -52}, {"order": "spins opposed in 1/3 of the Cu–Cu pairs at 3.52 Å, 5/6 of the Cu–Fe pairs at 3.68 Å and 2/3 of the Cu–Cu pairs at 6.09 Å", "energy_meV_per_magnetic_atom": -51}, {"order": "parallel spins", "energy_meV_per_magnetic_atom": 0}]}, "ground_state": {"method": "r²SCAN+U", "program": "dft", "energy_above_hull_meV_per_atom": 13}, "notes_on_the_results": {"notes": ["By their coarse meshes of k-points, the list's energies can be several meV off.", "The crystal's relaxation began in space group R-3m with 18 atoms in the primitive cell, and didn't keep that symmetry.", "Spins are opposed in all of the Cu1–Cu2 pairs at 3.46 Å and in all at 3.53 Å. The pairs that F bridges at over 140° are Cu–F–Cu at 3.58 Å (142°), all opposed; and Cu–F–Fe at 3.68 Å (146 to 149°), all opposed.", "This is the lowest state found from 14 collinear starts. The list's distances and energies, per Cu or Fe atom, are from rougher runs with fewer k-points, on the structure to which parallel spins first relaxed. With the two compared states relaxed and with the full k-points, this state lies 82 meV per Cu or Fe atom below parallel spins. The order that is lowest in the list was relaxed too, and ended clearly higher. The list leaves out further states, from −48 up.", "The starting structure's symmetry leaves electrons in a partly filled degenerate level, which this order's lower symmetry splits. Parallel spins weren't found with it split alike, so the difference between the two isn't a coupling of spins alone.", "The electrons with a U may settle in several states, and this is the lowest that a search found in this cell. The orbitals with a U have less symmetry than the starting structure, and the atoms were free to follow."]}}